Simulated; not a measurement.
{"formula": "MgIn12Ga6", "space_group": "R-3", "property": "orbital make-up of the electronic states", "method": {"name": "r²SCAN, with Löwdin's projections of the states", "program": "our DFT code", "known_error": "In our tests on 61 crystals, our DFT code and VASP agreed within 0.05 eV on a centre and 1 point on a share nine times in ten, but another choice of orbitals often changes a share by 10 to 60% of itself, and typically moves a centre by 0.1 eV, or by 0.3 for an early metal's d and 0.7 for a metal's p."}, "notes": ["Our DFT code projects the states on free atoms' orbitals, made orthogonal by Löwdin's method, and our own script averages over energy, so counts and shares are approximate.", "A shell's centre is the mean energy of the middle 80% of its filled states, over all its element's atoms, and its marks are the means around their 10% and 90% points. Its count includes its share of the bonds, so a formally empty shell has one too.", "Energies are from the Fermi level, and states are counted down to −17 eV. A shell may have gaps between its marks, so its centre is a mean and needn't be a level. Weight in a distant band can pull a mark far out, and the centre too.", "Densities of states are of both spins, and are converged to about 5%, except beside narrow peaks and in dips. Those at the Fermi level are averaged over about 0.1 eV, so beside a steep edge they take in its tail.", "The rest of the states lies in shells that aren't named, such as most elements' outer s, or in no orbital, as between the atoms. Most metals' empty p shells aren't projected on, so their neighbours' counts and shares take in part of that weight.", "These states are calculated without spin–orbit coupling, which would split In 5p."], "caution": "The crystal's structure or ground state is in some doubt; see the notes after the results.", "structure": {"cell": {"a": 11.876, "c": 11.605}, "sites": [["Mg", "3a", 0, 0, 0], ["In", "18f", 0.0597, 0.4459, 0.6171], ["In", "18f", 0.0049, 0.8469, 0.2887], ["Ga", "18f", 0.0251, 0.2288, 0.4638]], "relaxed_in": "r²SCAN", "starting_structure": "a calculated one from the Alexandria database"}, "values": {"filled_shells": {"In 5s": {"electrons_per_atom": 1.2, "centre_eV": -4.87, "lower_mark_eV": -8.7, "upper_mark_eV": -1.1}, "In 5p": {"electrons_per_atom": 1.8, "centre_eV": -3.5, "lower_mark_eV": -8.0, "upper_mark_eV": -0.6}, "Ga 4s": {"electrons_per_atom": 1.2, "centre_eV": -5.76, "lower_mark_eV": -9.5, "upper_mark_eV": -1.4}, "Ga 4p": {"electrons_per_atom": 2.0, "centre_eV": -3.58, "lower_mark_eV": -8.0, "upper_mark_eV": -0.6}}, "states_at_the_fermi_level_per_eV_per_atom": 0.44, "mean_states_per_eV_per_atom_in_ranges_from_the_fermi_level": {"−1.5 to 0 eV": 0.41, "−0.3 to 0 eV": 0.42, "0 to 0.3 eV": 0.44, "0 to 1.5 eV": 0.44}, "shares_at_the_fermi_level_percent": {"In 5p": 47, "Ga 4p": 25, "In 5s": 17, "Ga 4s": 7, "the rest": 4}, "states_at_the_fermi_level_per_eV_per_atom_of_its_element": {"In 5s": 0.12, "In 5p": 0.33, "Ga 4s": 0.1, "Ga 4p": 0.35}}, "ground_state": {"method": "r²SCAN", "program": "our DFT code", "energy_above_hull_meV_per_atom": 91, "magnetic_order": "none"}, "notes_on_the_results": {"notes": ["Within 1.5 eV of the Fermi level the density of states, per eV and atom and averaged over about 0.1 eV, is highest (0.47) at +0.05 eV.", "The remaining notes are on the crystal's structure and ground state.", "The crystal's relaxation moved far from the starting structure."]}, "run_times": {"this_property": ["Our DFT code, r²SCAN single point with density of states (19 atoms, 5×5×5 k-mesh, 9×9×9 k-mesh for the density of states): 81 s on 16 vCPUs (Intel Xeon)."]}}